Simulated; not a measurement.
{"step": "MoO2I2* + BH2* → MoO2I* + BH2I*", "face": "Mo(110)", "about": "Part of a network of reactions for the thermal atomic layer deposition of Mo on itself. The slab was cut from the crystal at rev-vdW-DF2's lattice (a = 3.149 Å), and is 6.7 Å thick, with its lowest 50% of atoms held. In rev-vdW-DF2's tests of this slab with Cl, CO and an adatom, a finer k-mesh than the energies' moved an energy of adsorption by up to 0.03 eV (1.5%), a wider cell (where the site was the same) by 0.02 eV (0.8%), and more held layers by 0.02 eV (0.9%), where the percentages are of those energies' mean size. ", "method": "Plane-wave PAW DFT in our DFT code. rev-vdW-DF2 made the structures and vibrations, from starts that learned potentials proposed, and r²SCAN+rVV10, optB88-vdW and RPBE are single points on those structures. optB88-vdW is close kin to rev-vdW-DF2, so their agreement shows little, and RPBE has no dispersion, so it binds large fragments too weakly. A star marks what is adsorbed. Each fragment is alone in its cell on a clean face, where a film that grows is crowded and rough. Energies are electronic, with no zero-point energy unless they say so. The slab is Mo64, with its lowest 32 atoms held, in a cell of 1.12 nm² by 22.5 Å, with a dipole correction. Its k-mesh is 2×2 shifted for structures and 3×3 for energies, which are extrapolated from a Gaussian smearing of 0.2 eV. Each energy had a search for lower electronic states. rev-vdW-DF2's also tested for a magnet, and the other methods have spin only where it found one. Wavenumbers are with the slab held still, so by the reduced mass the stretch of a bond to one of its atoms is too low, by up to about half where that atom is much the lighter. Reactants and products are each at their lowest found, and apart, from runs that aren't among those timed here. For a metal complex that any cycle doses, a whole silane, H2, O2, O3 and N2O, that is only among the forms in which it lands from the gas. Atoms count as bonded within 1.22 times the sum of their covalent radii plus 0.1 Å, and hollows of different stacking aren't told apart.", "search": "The learned potential PET-MAD began 18 scans and 40 guesses with the bonds half made, and refined the lowest, which it also tried at 24 other places. Another learned potential climbed from 32 copies of the lowest tops. DFT tried 1 of the lowest paths, and a lower one may exist. Moves between sites and conformers are taken to be faster than the step. One calculator jumped between all these structures, which is the likely cause of any warning on its trajectory's energy.", "known_errors": ["Against 15 barriers of small molecules on Ru, Rh, Ir and NiAl, derived from measurements (three are those of functionals that match molecular beams, one of them RPBE), the mean absolute error was 0.41 eV (46% of the mean size) in rev-vdW-DF2, 0.50 (55%) in r²SCAN+rVV10, 0.35 (39%) in optB88-vdW and 0.16 (18%) in RPBE. On average rev-vdW-DF2 put the 7 from the gas 0.56 eV (77%) too low, the 5 splittings on the surface 0.29 eV (31%) too low and the 3 recombinations 0.28 eV (22%) too high. In rev-vdW-DF2, 29 differences between them of over 0.2 eV (0.87 on average) were 58% off, and 86% had the right sign. So rev-vdW-DF2 missed our pass mark (0.2 eV and 25%, with differences under 50% off and 85% right in sign). RPBE met it. Trends between faces are barely tested. No measured case had a halogen, a precursor or a large ligand, or was on Mo or a silicide.", "In all 26 whole reactions that were checked against tabulated enthalpies (of metal halides, carbonyls and RuO₄), all four methods put the way from the gaseous precursor to the film too far uphill, by a mean 1.6 to 1.9 eV a molecule (47% to 57% of the mean size). Their spread doesn't show this error, and how it's shared among the steps is unknown.", "A random 162 steps were searched again on PET-MAD alone, about three times as hard and from another seed. In rev-vdW-DF2 its top was over 0.1 eV lower (about 14% of a typical barrier) in 24, and that much higher in 11. Only 10 of the lower ones were converged saddles that lead to the products, and those were at most 0.5 eV lower.", "As a test of the program alone, VASP made r²SCAN+rVV10 single points on the same structures for 1099 steps of smaller fragments without spin. Its barriers differed from our DFT code's by a mean 0.004 eV (0.6% of their mean size), and by at most 0.03."], "outcome": "On the lowest proposed path DFT found no saddle, and its products relaxed straight back to the reactants. The path may rise further, so the barrier is a lower bound for it. The top is no stationary point: DFT relaxed it with its reacting coordinates held where PET-MAD's path was highest, and with springs on any other bond within the adsorbate that was about to part.", "top_above_the_reactants_eV": {"rev-vdW-DF2": 1.51, "r²SCAN+rVV10": 1.68, "optB88-vdW": 1.47, "RPBE": 1.47, "range": "0.21 eV, 14% of their mean size (0.21 eV without RPBE)"}, "rates": {"about": "By transition-state theory, at kT/h over the highest in free energy of the top and the two sides, with no tunnelling, diffusion or count of equivalent paths. Where two fragments meet, a constant is per site, and is to be multiplied by both coverages. The adsorbate's atoms vibrate harmonically on a rigid slab, with imaginary modes and those under 50 cm⁻¹ raised to that, which understates the entropy of what is loosely bound.", "°C": [200, 300, 400], "forward": {"rev-vdW-DF2_zero_point_change_to_the_top_eV": 0.02, "rev-vdW-DF2_prefactor_over_the_top_at_300_°C_per_s": "3.3e+12", "log10_rate_constant_per_s": {"rev-vdW-DF2": [-3.7, -0.9, 1.1], "r²SCAN+rVV10": [-5.6, -2.4, -0.2], "optB88-vdW": [-3.3, -0.6, 1.3], "RPBE": [-3.3, -0.5, 1.4], "range": [2.3, 1.9, 1.6], "range_without_RPBE": [2.3, 1.8, 1.5]}}}, "in_rev-vdW-DF2": {"apart": {"MoO2I2*": "Mo to 4 Mo; I to 4 Mo (×2); O to 3 Mo (×2)", "BH2*": "B to 4 Mo; H to 1 Mo (×2)", "MoO2I*": "Mo to 4 Mo; I to 3 Mo; O to 3 Mo (×2)"}, "along_the_path": {"before": {"eV_against_the_top_on_the_structures_mesh": -1.31, "parting_Mo1–I2_Å": 2.84, "forming_I2–B6_Å": 5.3, "bonded": "Mo to 4 Mo; I to 3 Mo (×2); O to 3 Mo (×2); B to 4 Mo; H to 1 Mo"}, "top": {"eV_against_the_top_on_the_structures_mesh": 0.0, "parting_Mo1–I2_Å": 4.28, "forming_I2–B6_Å": 2.4, "bonded": "Mo to 4 Mo; I to 2 Mo; I to 3 Mo; O to 3 Mo; O to 2 Mo; B to 3 Mo; H to 1 Mo (×2)"}}, "at_the_top": {"bonds_to_the_slab_Å": {"Mo1–Mo(s)": [2.4, 2.67, 2.7, 3.08], "I2–Mo(s)": [2.83, 3.21], "I3–Mo(s)": [2.9, 3.04, 3.04], "O4–Mo(s)": [2.1, 2.13, 2.18], "O5–Mo(s)": [2.08, 2.09], "B6–Mo(s)": [2.24, 2.25, 2.51], "H7–Mo(s)": [1.98], "H8–Mo(s)": [2.05]}, "own_bonds_Å": {"Mo1–I3": 2.89, "Mo1–O4": 2.17, "Mo1–O5": 1.99, "I2–B6": 2.4, "B6–H7": 1.27, "B6–H8": 1.26}, "bader_charge_e": -2.58, "bader_charges_e": {"Mo1": 0.75, "I2": -0.28, "I3": -0.41, "O4": -1.1, "O5": -1.05, "B6": 0.58, "H7": -0.53, "H8": -0.53}, "work_function_eV": {"clean": 4.84, "with_it": 4.26}, "d_band_centre_of_the_bonded_atoms_when_clean_eV": -0.21, "largest_move_of_a_slab_atom_Å": 0.23, "wavenumbers_cm-1": "17 44 45 59 82 104 106 151 207 251 294 319 353 374 402 424 440 519 604 775 863 1133 2014 2097", "structure_Å": "Mo1 0.00 0.00 1.89; I2 3.88 -1.58 2.77; I3 1.33 2.49 2.49; O4 -1.96 -0.78 1.41; O5 0.49 -1.92 1.74; B6 4.25 -3.67 1.63; H7 3.20 -4.28 1.97; H8 5.31 -4.22 2.06; Mo(s) 1.10 0.86 -0.06; Mo(s) 1.92 -1.75 0.23; Mo(s) -1.78 0.88 0.10; Mo(s) -0.75 -1.82 0.05; Mo(s) 4.71 -1.75 0.07; Mo(s) 0.07 3.42 0.04; Mo(s) 2.88 3.36 0.02; Mo(s) -3.45 -1.69 0.09; Mo(s) 2.82 -4.32 0.02; Mo(s) 5.69 -4.32 0.04"}}, "notes": ["BH2I* has no energy, as it relaxed to BH2* + I*."], "notes_on_the_results": {"doubts": ["MoO2I* is 0.47 eV higher in rev-vdW-DF2 in the lowest pose found with no bond past the usual limit."]}, "run_times": ["a search for a fragment's poses with the learned potential PET-MAD (69 atoms): 658 s on 16 vCPUs (AMD EPYC).", "a search for a step's saddles with the learned potential PET-MAD (72 atoms): 1,864 s on 16 vCPUs (AMD EPYC).", "rev-vdW-DF2 search for a saddle and its ends in our DFT code, with the learned potential PET-MAD choosing the steps, 2 runs (72 atoms): 883 to 1,497 s each on 16 vCPUs (AMD EPYC).", "rev-vdW-DF2 relaxation of a slab in our DFT code (64 atoms): 29 s on 16 vCPUs (AMD EPYC).", "rev-vdW-DF2 single point on a slab in our DFT code, with a search for lower electronic states, 3 runs (64 to 72 atoms): 19 to 253 s each on 16 vCPUs (AMD EPYC).", "r²SCAN+rVV10 single point on a slab in our DFT code, with a search for lower electronic states, 2 runs (64 to 72 atoms): 123 to 495 s each on 16 vCPUs (AMD EPYC, Intel Xeon).", "optB88-vdW single point on a slab in our DFT code, with a search for lower electronic states, 2 runs (64 to 72 atoms): 37 to 60 s each on 16 vCPUs (AMD EPYC).", "RPBE single point on a slab in our DFT code, with a search for lower electronic states, 2 runs (64 to 72 atoms): 32 to 43 s each on 16 vCPUs (AMD EPYC).", "searches for saddles and their ends with a learned potential, and not DFT (72 atoms): 21 s on one shared H100.", "rev-vdW-DF2 force constants of an adsorbate by finite differences in our DFT code, 2 runs (72 atoms): 426 to 462 s each on 16 vCPUs (Intel Xeon)."]}